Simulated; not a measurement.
{"formula": "YNiSiN", "space_group": "P4/nmm", "property": "Bader charges", "method": {"name": "r²SCAN, with Bader's analysis of the density", "program": "our DFT code", "known_error": "In our tests on over 100 crystals, our DFT code's and VASP's mean charges of an element differed by 0.01 e in the median, and by about 0.3 e at most, in perchlorates, where our DFT code's match a calculation with all the electrons."}, "notes": ["A Bader charge is not an oxidation state: in a salt it's usually smaller, and in an alloy it also counts how the atoms share the space.", "Our own script averages the atoms' charges, and gives any maximum of the density on a bond between two like atoms of a non-metal or metalloid to those atoms.", "Electrons between the atoms, as in an electride, count as an atom's unless the density has a maximum there."], "values": {"mean_charges_e": {"Y": 1.92, "Ni": -0.6, "Si": 0.86, "N": -2.18}, "mean_basin_volumes_Å3": {"Y": 13.6, "Ni": 13.5, "Si": 11.2, "N": 15.8}}, "structure": {"origin_choice": 2, "cell": {"a": 3.633, "c": 8.199}, "sites": [["Y", "2c", 0.25, 0.25, 0.3459], ["Ni", "2a", 0.75, 0.25, 0], ["Si", "2c", 0.25, 0.25, 0.8398], ["N", "2c", 0.25, 0.25, 0.6255]], "relaxed_in": "r²SCAN", "starting_structure": "a calculated one from the Alexandria database"}, "ground_state": {"method": "r²SCAN", "program": "our DFT code", "energy_above_hull_meV_per_atom": 21, "magnetic_order": "none"}, "run_times": {"this_property": ["Our DFT code, r²SCAN single point with Bader charges (8 atoms, 784 k-points): 22 s on 4 vCPUs (AMD EPYC)."]}}